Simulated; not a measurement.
{"formula": "CoNi6Cu", "space_group": "P4/mmm", "property": "relaxed structure and formation energy", "method": {"name": "r²SCAN", "program": "dft", "known_error": "On magnetic metals in our tests, it missed measured formation enthalpies by 0.08 eV per atom and volumes by 2% on average. Its competing phases and elements may have used any of our builds. Put on one zero, their energies agreed within 0.13 meV per atom in nine of ten, but about one magnetic run in fifty ended in another state."}, "notes": ["A learned potential took the relaxation's first steps, and DFT finished it. No distortion of lower symmetry was looked for, except any that an order of spins or orbitals brings, so the crystal may be unstable against one.", "The hull is built from a list of measured and predicted phases of these elements, in the same method. Most of those were relaxed by a learned potential and then loosely by DFT, which in a few left the potential's cell as it was.", "In our tests the cohesive energies of 22 transition metals missed by 0.4 eV per atom on average, and a compound carries its elements' errors in proportion.", "The states at the Fermi level are averaged over about 0.1 eV.", "A label such as Ni1 counts that element's sites, in the structure's order.", "The formation energy is relative to ferromagnetic fcc Co (lower in r²SCAN than its usual form), ferromagnetic fcc Ni and fcc Cu.", "Our list of phases has no other structure of this formula, so none was compared.", "r²SCAN puts the magnetic metals Cr, Fe and Co too low in energy beside many of their compounds, so one that has been made can seem unstable, most of all where that element is among its competing phases. In our tests, the formation energies of CoSb, Co₂P, Zr₂Co, HfCo₂, FeGe, FeSi and Cr₃Si lay about 0.1 to 0.2 eV per atom above measured ones, but those of Pt's alloys with Cr or Fe (CrPt₃, FePt, FePt₃ and Fe₃Pt) lay about as far below.", "r²SCAN can give a metal moments that are too large, or that the real one lacks, and can choose the wrong order."], "values": {"formation_energy_eV_per_atom": 0.018, "energy_above_hull_meV_per_atom": 25, "cohesive_energy_eV_per_atom": 4.55, "band_gap_eV": 0.0, "states_at_fermi_level_per_eV_per_atom": 0.81, "unenhanced_sommerfeld_coefficient_mJ_per_K2_per_mol_of_atoms": 1.9, "density_g_per_cm3": 9.26, "volume_Å3_per_atom": 10.63, "magnetic_order": "ferromagnetic", "kind_of_order_is_decided_in_this_method": true, "net_moment_μB_per_formula_unit": 5.9, "dimensions_of_bonding": 3, "is_polar": false, "nearest_neighbours_Å": {"Co–Ni": 2.45, "Ni–Ni": 2.45, "Ni–Cu": 2.47}, "neighbours": {"Co": "12 Ni (8 at 2.45 and 4 at 2.47 Å) [cuboctahedron]", "Ni1": "8 Ni at 2.45 Å and 4 Co at 2.47 Å [cuboctahedron]", "Ni2": "4 Cu at 2.47 Å and 8 Ni at 2.49 Å [cuboctahedron]", "Ni3": "2 Co at 2.45 Å, 8 Ni (2 at 2.45, 4 at 2.47 and 2 at 2.49 Å) and 2 Cu at 2.49 Å [cuboctahedron]", "Cu": "12 Ni (4 at 2.47 and 8 at 2.49 Å) [cuboctahedron]"}, "shortest_distances_of_other_pairs_Å": {"Co–Cu": 3.49, "Co–Co": 3.49, "Cu–Cu": 3.49}, "lowest_mixture_of_other_formulas": [{"formula": "CoNi8", "space_group": "I4/mmm", "share_of_atoms": 0.804, "formation_energy_eV_per_atom": -0.007, "structure_is_from": "Alexandria"}, {"formula": "Cu", "share_of_atoms": 0.125}, {"formula": "CoNi", "space_group": "Pmma", "share_of_atoms": 0.071, "formation_energy_eV_per_atom": -0.024, "structure_is_from": "our own calculations"}], "energy_above_that_mixture_meV_per_atom": 25}, "structure": {"cell": {"a": 3.491, "c": 6.98}, "sites": [["Co", "1a", 0, 0, 0], ["Ni", "1c", 0.5, 0.5, 0], ["Ni", "1d", 0.5, 0.5, 0.5], ["Ni", "4i", 0, 0.5, 0.2463], ["Cu", "1b", 0, 0, 0.5]], "relaxed_in": "r²SCAN", "before_relaxation": {"source": "a calculated one from the Alexandria database", "space_group": "P4/mmm", "cell": {"a": 3.534, "c": 7.056}, "sites": [["Co", "1a", 0, 0, 0], ["Ni", "1c", 0.5, 0.5, 0], ["Ni", "1d", 0.5, 0.5, 0.5], ["Ni", "4i", 0, 0.5, 0.2459], ["Cu", "1b", 0, 0, 0.5]]}}, "notes_on_the_results": {"notes": ["The relaxed crystal is itself among the listed phases, one from Alexandria."]}, "run_times": {"relaxation_and_ground_state": ["The learned potential PET-OMat, first guess at the structure, which DFT may not use (8 atoms): 7 s on 4 vCPUs (AMD EPYC).", "r²SCAN single point, 10 runs: from 8 s (8 atoms, 100 k-points, spin-polarised) to 36 s (16 atoms, 196 k-points, spin-polarised, light settings) on 4 vCPUs (AMD EPYC), summing to 3.5 min.", "r²SCAN single point, 7 runs (spin-polarised): from 19 s (32 atoms, 96 k-points, light settings) to 1.7 min (32 atoms, 256 k-points) on 16 vCPUs (AMD EPYC), summing to 5.5 min.", "r²SCAN relaxation, 5 runs (spin-polarised): from 15 s (8 atoms, 432 k-points, 5 steps) to 1.7 min (16 atoms, 256 k-points, 14 steps) on 16 vCPUs (AMD EPYC), summing to 4.6 min.", "r²SCAN single point, 3 runs (16 atoms, spin-polarised, light settings): from 32 s (200 k-points) to 46 s (250 k-points) on 16 vCPUs (AMD EPYC), summing to 1.9 min.", "r²SCAN single point (16 atoms, 196 k-points, spin-polarised, light settings): 65 s on 4 vCPUs (AMD EPYC).", "r²SCAN single point with band energies (8 atoms, 980 k-points, bands at 242 k-points, spin-polarised): 22 s on 16 vCPUs (AMD EPYC).", "Together these used 3.6 vCPU-hours."]}}